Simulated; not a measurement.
{"formula": "C8H9ClO2", "space_group": "Pnma", "property": "band gap", "method": {"name": "HSE06, without phonons or spin–orbit coupling, but for the values that name the coupling", "program": "dft", "known_error": "In our tests on crystals of molecules or rare-gas atoms, HSE06's gap was 2 to 4.6 eV narrower than our G₀W₀'s and 3.8 narrower than one measured band gap, though 0.3 above one edge of absorption."}, "notes": ["Coordinates of k are in the reciprocal axes of the conventional cell."], "structure": {"cell": {"a": 11.882, "b": 13.297, "c": 4.756}, "sites": [["C", "4c", 0.0804, 0.25, 0.1119], ["C", "4c", 0.4158, 0.25, 0.8026], ["C", "8d", 0.0411, 0.1587, 0.0134], ["C", "8d", 0.0416, 0.6599, 0.1953], ["C", "8d", 0.1614, 0.5618, 0.4907], ["H", "4c", 0.3533, 0.25, 0.9677], ["H", "8d", 0.0702, 0.0874, 0.0948], ["H", "8d", 0.1321, 0.5938, 0.689], ["H", "8d", 0.1781, 0.0182, 0.5177], ["H", "8d", 0.238, 0.6004, 0.4227], ["O", "8d", 0.0763, 0.5678, 0.2805], ["Cl", "4c", 0.1841, 0.25, 0.3722]], "relaxed_in": "r²SCAN+rVV10", "starting_structure": "a measured one from the Crystallography Open Database"}, "values": {"band_gap_eV": 4.62, "gap_type": "indirect", "valence_top_at": "Γ", "conduction_bottom_at": "zone-boundary point k = (0, 0.5, 0.5)", "least_direct_gap_eV": 4.77, "least_direct_gap_at": "Γ", "band_gap_with_spin_orbit_eV": 4.62}, "ground_state": {"method": "r²SCAN+rVV10", "program": "dft", "energy_above_hull_meV_per_atom": 241, "band_gap_eV": 3.81, "magnetic_order": "none"}, "notes_on_the_results": {"notes": ["Spin–orbit coupling doesn't change the gap in r²SCAN on this structure, and so is taken not to change HSE06's.", "The remaining notes are on the crystal's structure and ground state.", "Its volume ends 5% smaller than in the measured structure from which it began. The calculation leaves out thermal and zero-point expansion."]}, "run_times": {"this_property": ["HSE06 single point with band energies (80 atoms, 8 k-points, bands at 4 k-points): 41 s on 32 vCPUs (Intel Xeon).", "r²SCAN single point, 2 runs (80 atoms): 12 s (12 k-points) and 24 s (72 k-points) on 16 vCPUs (Intel Xeon).", "r²SCAN single point with band energies, 2 runs (80 atoms, 12 k-points): 15 s (bands at 46 k-points) and 26 s (bands at 15 k-points) on 16 vCPUs.", "r²SCAN+SOC single point with band energies (80 atoms, 12 k-points, with a search for the band edges over many further k-points): 18 s on 16 vCPUs (AMD EPYC).", "Together these used 47 vCPU-minutes.", "Of these, the runs added for a study of the band edges with spin–orbit coupling (methods run: r²SCAN, r²SCAN+SOC) used 25 vCPU-minutes.", "A calculation may also rest on runs that weren't added for it."]}}